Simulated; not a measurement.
{"formula": "SrC2", "space_group": "Immm", "property": "electric field gradients and quadrupole couplings", "method": {"name": "r²SCAN", "program": "dft", "known_error": "In our tests on 74 crystals, 83 quadrupole couplings of various elements lay typically 10% from the measured ones, and within 25% four times in five, though small ones can be far off."}, "notes": ["The gradients are for atoms at rest. Vzz is the tensor's principal value of largest size. A coupling is the size of eQVzz/h, for the isotope's tabulated quadrupole moment Q (Stone, IAEA, INDC(NDS)-0833, 2021).", "The remaining notes are on the crystal's structure and ground state.", "The gap in r²SCAN is typically 20 to 30% too narrow, by our tests."], "caution": "Some of these results are doubtful; see the notes after them.", "values": {"sites": {"Sr": {"Vzz_1e21_V_per_m2": -2.99, "asymmetry": 0.98, "isotope": "87Sr", "quadrupole_coupling_size_MHz": 22.0, "highest_NQR_line_MHz": 3.37}, "C": {"Vzz_1e21_V_per_m2": -6.78, "asymmetry": 0.0}}}, "structure": {"cell": {"a": 4.078, "b": 5.068, "c": 5.685}, "sites": [["Sr", "2a", 0, 0, 0], ["C", "4h", 0, 0.1234, 0.5]], "relaxed_in": "r²SCAN", "starting_structure": "a calculated one from the Alexandria database"}, "ground_state": {"method": "r²SCAN", "program": "dft", "energy_above_hull_meV_per_atom": 16, "magnetic_order": "none"}, "notes_on_the_results": {"notes": ["Where the asymmetry is near 1, Vzz's sign and axis say little.", "The remaining notes are on the crystal's structure and ground state.", "Another structure of this formula, one from the Materials Project in space group C2/c, lies 9 meV per atom below the crystal."]}, "run_times": {"this_property": ["r²SCAN single point with electric field gradients (3 atoms, 9×9×9 k-mesh): 4 s on 4 vCPUs (Intel Xeon)."]}}